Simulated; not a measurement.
{"formula": "YSc2In3Se6", "space_group": "C2/m", "property": "point defect", "of": {"defect": "Mg on Y's site"}, "method": {"name": "r²SCAN+rVV10 supercell at one k-point, searched from several starting structures in PBEsol, corrected for its size, and set against HSE06's band edges", "program": "VASP 6.6.1, with our DFT code for the band edges and the permittivity, and pydefect 0.10.1 for the correction", "known_error": "Twenty-four acceptors' levels were 0.26 eV from measured ones on average, and mostly too deep; formation energies were 0.5 eV off for Schottky and Frenkel pairs, nearly all in halides, and a like calculation of neutral oxygen vacancies was 0.8 eV off."}, "notes": ["Charges from +1 to −1 were calculated, in a supercell of 48 atoms whose images lie 11.2 Å apart. There, at one mean-value k-point, away from Γ, VASP relaxed eight defect structures with PBEsol, and then, with r²SCAN+rVV10, the best at each charge that the defect held. A relaxation stops, often at its first step in the second functional, once it is predicted to gain under 4 meV more in the first or 8 meV in the second, and that gain is counted. One that runs out of steps may have up to 50 meV left. The size correction (after Kumagai and Oba) uses a static permittivity of 30 to 54 by axis.", "Only the nearest neighbours are listed, so longer bonds may be left out."], "caution": "Some of these results are doubtful; see the notes after them.", "structure": {"cell": {"a": 6.879, "b": 11.895, "c": 7.959, "beta": 106.67}, "sites": [["Y", "2a", 0, 0, 0], ["Sc", "4g", 0, 0.3332, 0], ["In", "2d", 0, 0.5, 0.5], ["In", "4h", 0, 0.1625, 0.5], ["Se", "4i", 0.2799, 0, 0.7994], ["Se", "8j", 0.2414, 0.1733, 0.2053]], "relaxed_in": "r²SCAN+rVV10", "starting_structure": "a calculated one from the Alexandria database"}, "values": {"host_band_gap_eV": 0.73, "stable_charges": [0, -1], "transition_levels": [{"charges": "0/-1", "above_valence_band_eV": 0.0, "below_conduction_band_eV": 0.73, "kind": "shallow acceptor"}], "formation_energy_with_fermi_level_at_valence_band_top_eV": {"0": 0.15, "-1": 0.15}, "formation_energy_with_fermi_level_in_mid_gap_eV": -0.21, "growth_for_these_energies": {"favours_the_defect": "most", "chemical_potentials_from_elements_at_0_K_eV": {"Mg": -1.64, "Y": -3.52}, "in_equilibrium_with": ["the phases into which the crystal would decompose, in its place", "elemental In", "solid InSe from the Materials Project", "solid Y₂Se₃ from the Materials Project", "solid MgSe from the Materials Project"]}}, "ground_state": {"method": "r²SCAN+rVV10", "program": "our DFT code", "energy_above_hull_meV_per_atom": 40, "magnetic_order": "none"}, "notes_on_the_results": {"notes": ["Aligned by the mean electrostatic potential, HSE06's valence-band top lies 0.09 eV below r²SCAN+rVV10's, and its conduction-band bottom 0.18 eV above r²SCAN+rVV10's, whose gap is 0.46 eV with the supercell's settings. Unless it is said below, a deep level stays put while those edges move, so its depth changes by that edge's shift.", "The level (0/−1) is shallow: no deeper state of its hole was found by a search that began in PBEsol, and a hydrogen-like model with a calculated band mass of 0.22 free-electron masses binds it by under 0.01 eV.", "At a charge of −1, it has 6 Se at 2.76 to 2.80 Å, where Y had 6 Se at 2.84 Å.", "These energies put the crystal 40 meV per atom above its competing phases of other formulas, so it is taken as level with them, which narrows the chemical potentials' range or fixes them.", "With the Fermi level less than 0.58 eV below the conduction-band bottom its energy is below zero, so it would form until it had pushed the Fermi level back.", "The remaining notes are on the crystal's structure and ground state.", "In r²SCAN+rVV10, a gap as narrow as this crystal's is often half the real one, or less."]}, "run_times": {"this_property": ["Our DFT code, r²SCAN single point (12 atoms, 30 k-points): 13 s on 4 vCPUs (AMD EPYC).", "Our DFT code, r²SCAN single point (12 atoms, 160 k-points): 11 s on 16 vCPUs (AMD EPYC).", "Our DFT code, r²SCAN single point with band energies, 2 runs (12 atoms, 84 k-points): 10 s (bands at 36 k-points) and 17 s (bands at 135 k-points) on 16 vCPUs (AMD EPYC).", "Our DFT code, HSE06 single point with band energies (12 atoms, 48 k-points, bands at 4 k-points): 3.6 min on 16 vCPUs (AMD EPYC).", "Our DFT code, r²SCAN single point with band energies (12 atoms, 63 k-points, bands at 4 k-points): 14 s on 4 vCPUs (AMD EPYC).", "Our DFT code, r²SCAN DFPT Γ-point phonons, permittivity and Born charges with their ground state (12 atoms, 84 k-points, 525-point k-mesh for the density and further k-points of its own for the field's response): 5.2 min on 16 vCPUs (AMD EPYC).", "pydefect, finite-size charge corrections, 7 runs: 2 to 3 s each on 4 vCPUs (Intel Xeon), summing to 15 s.", "Its runs, timed or not, include those on the perfect crystal, and any on an element, but not those behind its hull of competing phases."]}}